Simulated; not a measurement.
{"case": "C in place of Si at the interface of TiSi(101) on Si(001)", "method": "The results below are calculated by density functional theory, and not measured. Each follows the name of its functional. The learned potential PET-MAD relaxed 248 starting structures. From its lowest and undistorted sites, r²SCAN in our DFT code (PAW, 500 eV, Gaussian smearing of 0.1 eV) relaxed 21 to 0.02 eV/Å on a shifted 3×3 k-mesh, and gave the listed sites' values on 6×6. The slab has a dipole correction. Its two ends are held, at the distance that PET-MAD's relaxation or else the clean cell gave, unless r²SCAN's stress across it was over 0.3 GPa and so reset that. HSE06, also in our DFT code, ran on the whole cell at r²SCAN's structures. Its value is its difference from r²SCAN on 4×4, added to r²SCAN's. Taking that on 3×3 instead moves the energies and shifts that are given by up to 0.01 eV. For 5 of HSE06's sites our DFT code warned that a state with a gap or unpaired electrons might lie lower, which wasn't pursued. Band edges are the bulk crystal's in the same functional, placed in the cell by the potential at its atoms. For the lower density, only each region's lowest site, and any undistorted rival of a distorted one, were relaxed again by r²SCAN in a wider cell, with spin where they had it and values on 3×3. The meshes leave a change of under about 0.03 eV between the densities unresolved. A site has spin only where a moment is given. Nothing has spin–orbit coupling.", "check_against_measurements": "This method failed its check against measurements: r²SCAN missed 14 segregation and partition energies at silicides and germanides by 0.46 eV (root mean square), against 0.28 eV for guessing zero, though nearly all of those rest on one study each and about half weren't at equilibrium. Its shifts at the lowest site missed 22 measured changes in the effective barrier, mostly at unknown densities of dopant, by 0.26 eV, against 0.29 eV for guessing no change, and had the right sign for only 11 of the 15 that were 0.1 eV or more. No measurement tested the segregation energy from the semiconductor's interior, which site is lowest, the barriers themselves, or any value in HSE06 or at the lower density.", "numerical_checks": "In 24 cases at contacts, r²SCAN single points in VASP came within 0.08 eV of our DFT code's for one segregation energy each and any shift, and a finer k-mesh moved those by up to 0.04 eV. A longer search found no lower site for that energy but for a form of Se in Si that only a dense sheet can take. A slab thinner by a fifth moved four dopants' energies at one contact by up to 0.07 eV from the semiconductor's interior and 0.13 eV from the metal's.", "limits": "This is one ordered interface at 0 K, with one dopant atom in each cell. It has no steps, dislocations, vacancies, clusters or second phases, which can dominate a real sample, and nothing tests whether so much of the dopant would dissolve.", "interface": "Calculated figures here are r²SCAN's, unless another method is named. TiSi (FeB type, space group Pnma, with a = 6.51, b = 3.63 and c = 4.99 Å before straining) is laid with its (101) face on Si(001), and its [0 1 0] direction along the semiconductor's [1 −1 0]. The semiconductor has r²SCAN's own lattice, and the contact is strained to fit it, by +6.0% along that direction and −6.1% across it. This orientation was picked because it fits a small cell, and needn't be the one in which a real film grows. The Si ends in a plane of 4 Si, with 2 bonds between those atoms. The next plane has 4 Si and 2 Ti, and the one over it 4 Si and 2 Ti. The bonds from the semiconductor to the contact, up to 1.2 times the sum of the covalent radii, are 8 Si–Ti of 2.70 to 2.83 Å and 2 Si–Si of 2.55 Å. The slab has 30 Å of the semiconductor under 13 Å of the contact. The contact's far face is held on the strained crystal's sites, and is bare. Hydrogen closes every bond of the semiconductor's far face. The learned potential PET-MAD searched over where each crystal ends and how the two lie, with single atoms of Ti and Si added or removed, and r²SCAN relaxed 10 of its lowest structures. The lowest of those was taken. Short anneals with that potential then found no lower arrangement of the same atoms. The search may have missed a lower structure, and kept only abrupt ones, so any mixing or further reaction of the two crystals is left out. The structure wasn't compared with a measured one.", "definitions": "The segregation energy is that of the cell with C on the lowest site found at the interface, less that with it on the lowest found in one side's interior, both in place of Si. It is negative where the dopant prefers the interface, which reaches from about 3.6 Å under the boundary to 4.0 Å over it. The boundary is the height at which Si, below, meets TiSi. The energies in sites count from that lowest site at the interface. Every cell is neutral and has one dopant, so in an interior too the dopants form a sheet. Its carriers can pass to the other side, 1 to 2 nm away, so that reference isn't a bulk crystal's at a set Fermi level. The shift is the doped cell's barrier for electrons less the clean cell's, from the electrostatic potential at the deep atoms of each side, so that it includes any band bending in the first 1 to 2 nm. The barrier for holes changes by as much the other way. A barrier lies between the Fermi level and a band edge of bulk Si, and is negative where the Fermi level is in that band. C was also tried in place of Ti or as an interstitial, with DFT only where the potential put that near the lowest. Sites that replace different atoms are compared at the chemical potentials that the crystals Si and TiSi set.", "warnings": ["Some of these results are doubtful; see the notes after them."], "dopant_density_in_1e14_per_cm2": 1.69, "segregation_energy_eV": {"from the interior of Si": {"r2SCAN": -0.17, "HSE06": -0.2}, "from the interior of TiSi": {"r2SCAN": -0.62, "HSE06": -0.77}}, "electron_barrier_shift_eV": {"r2SCAN": 0.03, "HSE06": 0.01}, "lowest_site_at_the_interface": {"relaxed_in": "r2SCAN", "place": "the second atomic layer of Si", "sort": "in place of Si", "height_over_the_boundary_A": -2.0, "neighbours": "4 Si at 1.99 to 2.03 Å", "replaces_atom": 81}, "partition_energy_eV": {"inside TiSi less inside Si": {"r2SCAN": 0.45, "HSE06": 0.58}}, "barriers_eV": {"r2SCAN": {"clean": {"for electrons": 0.44, "for holes": 0.34}, "doped": {"for electrons": 0.47, "for holes": 0.31}}, "HSE06": {"clean": {"for electrons": 0.6, "for holes": 0.56}, "doped": {"for electrons": 0.61, "for holes": 0.55}}}, "at_a_lower_density_in_r2SCAN": {"dopant_density_in_1e14_per_cm2": 0.84, "segregation_energy_eV": {"from the interior of Si": -0.13, "from the interior of TiSi": -0.77}, "electron_barrier_shift_eV": 0.01, "neighbours_at_the_interface": "4 Si at 1.98 to 2.02 Å"}, "over_all_sorts_of_site_in_r2SCAN": {"lowest_sort": {"at the interface": "as an interstitial", "inside Si": "in place of Si", "inside TiSi": "as an interstitial"}, "segregation_energy_eV": {"from the interior of Si": -0.71, "from the interior of TiSi": -0.16}, "electron_barrier_shift_eV": -0.05}, "sites": [{"relaxed_in": "r2SCAN", "place": "the interior of Si", "sort": "in place of Si", "height_over_the_boundary_A": -15.6, "neighbours": "4 Si at 2.03 Å", "replaces_atom": 44, "counts_as_the_interface": false, "energy_eV": {"r2SCAN": 0.17, "HSE06": 0.2}}, {"relaxed_in": "r2SCAN", "place": "the seventh atomic layer of Si", "sort": "in place of Si", "height_over_the_boundary_A": -8.8, "neighbours": "4 Si at 2.02 to 2.03 Å", "replaces_atom": 58, "counts_as_the_interface": false, "energy_eV": {"r2SCAN": 0.13}}, {"relaxed_in": "r2SCAN", "place": "the third atomic layer of Si", "sort": "in place of Si", "height_over_the_boundary_A": -3.4, "neighbours": "4 Si at 2.01 to 2.02 Å", "replaces_atom": 86, "counts_as_the_interface": true, "energy_eV": {"r2SCAN": 0.09, "HSE06": 0.14}, "electron_barrier_shift_eV": {"r2SCAN": 0.01, "HSE06": 0.0}}, {"relaxed_in": "r2SCAN", "place": "the second atomic layer of Si", "sort": "in place of Si", "height_over_the_boundary_A": -2.0, "neighbours": "4 Si at 1.99 to 2.03 Å", "replaces_atom": 81, "counts_as_the_interface": true, "energy_eV": {"r2SCAN": 0.0, "HSE06": 0.0}, "electron_barrier_shift_eV": {"r2SCAN": 0.03, "HSE06": 0.01}}, {"relaxed_in": "r2SCAN", "place": "the first atomic layer of Si", "sort": "in place of Si", "height_over_the_boundary_A": -1.1, "neighbours": "3 Si at 1.94 to 2.03 Å and 2 Ti at 2.68 Å", "replaces_atom": 82, "counts_as_the_interface": true, "energy_eV": {"r2SCAN": 0.89}, "electron_barrier_shift_eV": {"r2SCAN": 0.0}}, {"relaxed_in": "r2SCAN", "place": "the first atomic layer of TiSi", "sort": "in place of Si", "height_over_the_boundary_A": 1.6, "neighbours": "2 Si at 2.07 Å and 4 Ti at 2.11 to 2.36 Å", "replaces_atom": 107, "moved_off_that_site_A": 0.7, "counts_as_the_interface": true, "energy_eV": {"r2SCAN": 0.26}, "electron_barrier_shift_eV": {"r2SCAN": -0.02}}, {"relaxed_in": "r2SCAN", "place": "the second atomic layer of TiSi", "sort": "in place of Si", "height_over_the_boundary_A": 2.2, "neighbours": "6 Ti at 2.09 to 2.67 Å", "replaces_atom": 105, "moved_off_that_site_A": 0.5, "counts_as_the_interface": true, "energy_eV": {"r2SCAN": 0.15}, "electron_barrier_shift_eV": {"r2SCAN": 0.03}}, {"relaxed_in": "r2SCAN", "place": "the interface", "sort": "as an interstitial", "height_over_the_boundary_A": 2.4, "neighbours": "2 Si at 1.87 to 1.88 Å and 4 Ti at 2.05 to 2.31 Å", "counts_as_the_interface": true, "energy_eV": {"r2SCAN": -0.49}, "electron_barrier_shift_eV": {"r2SCAN": -0.06}}, {"relaxed_in": "r2SCAN", "place": "the interface", "sort": "as an interstitial", "height_over_the_boundary_A": 3.2, "neighbours": "2 Si at 1.88 to 1.90 Å and 5 Ti at 2.05 to 2.61 Å", "counts_as_the_interface": true, "energy_eV": {"r2SCAN": -0.54, "HSE06": -0.5}, "electron_barrier_shift_eV": {"r2SCAN": -0.05, "HSE06": -0.06}}, {"relaxed_in": "r2SCAN", "place": "the interior of TiSi", "sort": "as an interstitial", "height_over_the_boundary_A": 7.1, "neighbours": "2 Si at 1.89 to 1.92 Å and 5 Ti at 2.05 to 2.59 Å", "counts_as_the_interface": false, "energy_eV": {"r2SCAN": -0.35}}, {"relaxed_in": "r2SCAN", "place": "the interior of TiSi", "sort": "in place of Si", "height_over_the_boundary_A": 8.3, "neighbours": "5 Ti at 2.22 to 2.30 Å", "replaces_atom": 132, "counts_as_the_interface": false, "energy_eV": {"r2SCAN": 0.62, "HSE06": 0.77}}, {"relaxed_in": "r2SCAN", "place": "the interior of TiSi", "sort": "as an interstitial", "height_over_the_boundary_A": 8.3, "neighbours": "2 Si at 1.89 to 1.90 Å and 4 Ti at 2.04 to 2.31 Å", "counts_as_the_interface": false, "energy_eV": {"r2SCAN": -0.38}}, {"relaxed_in": "r2SCAN", "place": "the interior of TiSi", "sort": "in place of Si", "height_over_the_boundary_A": 8.8, "neighbours": "7 Ti at 2.24 to 2.66 Å", "replaces_atom": 133, "counts_as_the_interface": false, "energy_eV": {"r2SCAN": 0.68}}], "change_in_an_electrons_potential_energy": {"about": "In r²SCAN, with the dopant on that lowest site: the median over the other atoms in slices of 4 Å, against the deep atoms of Si.", "height_over_the_boundary_A": [-30, -27, -22, -18, -14, -10, -6, -2, 2, 6, 10, 13], "eV": [0.0, 0.0, 0.0, 0.0, 0.0, 0.0, 0.02, -0.07, -0.01, -0.03, -0.03, -0.03]}, "structures": {"about": "Cartesian positions in Å, both relaxed in r²SCAN. The doped one has the lowest site at the interface, and began from PET-MAD's relaxed structure. Atoms count from 1.", "cell": [[7.6993, 0.0, 0.0], [0.0, 7.6993, 0.0], [0.0, 0.0, 58.937]], "boundary_z": 38.38, "held_atoms": [1, 2, 9, 10, 17, 18, 25, 26, 33, 34, 35, 36, 37, 38, 39, 40, 143, 144, 146, 147, 148, 149, 154, 155, 157, 158, 159, 160], "clean": ["Si 3.558 3.859 7.873", "Si 3.905 5.785 9.158", "Si 5.826 1.935 10.518", "Si 5.789 3.859 11.877", "Si 0.015 0.010 13.238", "Si 0.017 1.935 14.599", "Si 1.942 5.784 15.960", "Si 1.942 0.009 17.321", "Si 3.558 0.010 7.871", "Si 3.905 1.934 9.159", "Si 5.826 5.784 10.518", "Si 5.789 0.010 11.878", "Si 0.015 3.859 13.238", "Si 0.017 5.784 14.599", "Si 1.942 1.934 15.960", "Si 1.942 3.859 17.322", "Si 7.407 3.860 7.876", "Si 0.057 5.785 9.161", "Si 1.977 1.935 10.519", "Si 1.940 3.860 11.879", "Si 3.865 0.010 13.239", "Si 3.867 1.935 14.600", "Si 5.792 5.784 15.960", "Si 5.792 0.009 17.321", "Si 7.407 0.011 7.877", "Si 0.057 1.935 9.160", "Si 1.977 5.784 10.519", "Si 1.940 0.010 11.879", "Si 3.865 3.859 13.239", "Si 3.867 5.784 14.600", "Si 5.792 1.934 15.960", "Si 5.792 3.859 17.322", "H 2.086 3.859 7.664", "H 4.129 3.859 6.501", "H 2.086 0.010 7.659", "H 4.132 0.010 6.502", "H 0.270 3.860 6.501", "H 5.933 3.861 7.679", "H 5.932 0.012 7.684", "H 0.266 0.010 6.500", "Si 3.867 3.859 18.683", "Si 3.867 5.784 20.044", "Si 5.792 1.933 21.404", "Si 5.792 3.858 22.764", "Si 0.018 0.009 24.129", "Si 0.018 1.936 25.489", "Si 1.943 5.779 26.847", "Si 1.943 0.006 28.202", "Si 3.868 3.860 29.581", "Si 3.867 0.009 18.682", "Si 3.867 1.933 20.043", "Si 5.792 5.784 21.405", "Si 5.792 0.009 22.767", "Si 0.018 3.857 24.124", "Si 0.018 5.780 25.487", "Si 1.943 1.936 26.850", "Si 1.943 3.859 28.217", "Si 3.868 0.005 29.560", "Si 0.018 3.859 18.683", "Si 0.018 5.784 20.044", "Si 1.942 1.933 21.404", "Si 1.942 3.858 22.764", "Si 3.867 0.009 24.129", "Si 3.867 1.936 25.489", "Si 5.792 5.779 26.847", "Si 5.792 0.006 28.202", "Si 0.018 3.860 29.581", "Si 0.018 0.009 18.682", "Si 0.018 1.933 20.043", "Si 1.942 5.784 21.405", "Si 1.942 0.009 22.767", "Si 3.867 3.857 24.124", "Si 3.867 5.780 25.487", "Si 5.792 1.936 26.850", "Si 5.792 3.859 28.217", "Si 0.018 0.005 29.560", "Si 3.868 5.793 30.936", "Si 5.792 1.918 32.286", "Si 5.792 3.852 33.621", "Si 0.018 0.026 35.060", "Si 0.018 1.956 36.416", "Si 1.943 4.908 37.554", "Si 3.868 1.921 30.927", "Si 5.792 5.797 32.298", "Si 5.792 0.013 33.684", "Si 0.018 3.820 34.972", "Si 0.018 5.747 36.340", "Si 1.943 2.476 37.736", "Si 0.018 5.793 30.936", "Si 1.943 1.918 32.286", "Si 1.943 3.851 33.621", "Si 3.868 0.026 35.060", "Si 3.868 1.956 36.416", "Si 5.793 4.908 37.555", "Si 0.018 1.921 30.927", "Si 1.943 5.797 32.299", "Si 1.943 0.013 33.684", "Si 3.868 3.820 34.972", "Si 3.868 5.747 36.341", "Si 5.792 2.475 37.736", "Ti 0.018 6.099 39.031", "Ti 1.943 6.933 41.613", "Ti 1.943 2.291 40.561", "Si 0.018 0.567 40.462", "Si 1.943 4.845 40.227", "Si 1.943 0.226 38.945", "Si 0.018 3.559 39.370", "Ti 0.018 1.436 42.909", "Ti 1.943 5.262 44.535", "Ti 0.018 4.492 41.888", "Si 0.018 3.557 44.438", "Si 1.943 0.146 44.112", "Si 1.943 3.149 42.990", "Si 0.018 6.550 43.343", "Ti 3.868 6.099 39.031", "Ti 5.792 6.933 41.613", "Ti 5.793 2.291 40.560", "Si 3.868 0.567 40.462", "Si 5.793 4.845 40.227", "Si 5.792 0.225 38.945", "Si 3.868 3.559 39.371", "Ti 3.868 1.436 42.909", "Ti 5.793 5.262 44.535", "Ti 3.867 4.492 41.888", "Si 3.868 3.557 44.438", "Si 5.793 0.146 44.111", "Si 5.793 3.149 42.990", "Si 3.868 6.550 43.343", "Ti 1.943 2.208 45.552", "Ti 0.018 4.408 46.861", "Ti 0.018 7.451 45.845", "Si 1.943 6.110 46.969", "Si 0.018 1.820 47.286", "Ti 5.792 2.208 45.552", "Ti 3.868 4.408 46.861", "Ti 3.868 7.451 45.845", "Si 5.793 6.110 46.969", "Si 3.868 1.820 47.286", "Ti 1.943 5.149 49.510", "Ti 1.943 0.538 48.501", "Si 0.018 6.525 48.433", "Si 1.943 3.115 48.041", "Ti 0.018 7.388 50.852", "Ti 1.943 3.520 52.437", "Ti 0.018 2.761 49.760", "Si 0.018 1.816 52.369", "Si 1.943 6.098 52.033", "Si 1.943 1.393 50.919", "Si 0.018 4.810 51.255", "Ti 5.793 5.149 49.510", "Ti 5.793 0.538 48.501", "Si 3.868 6.525 48.433", "Si 5.793 3.115 48.040", "Ti 3.868 7.388 50.852", "Ti 5.793 3.520 52.437", "Ti 3.868 2.761 49.760", "Si 3.868 1.816 52.369", "Si 5.793 6.098 52.033", "Si 5.793 1.393 50.919", "Si 3.868 4.810 51.255"], "doped": ["Si 3.558 3.859 8.102", "Si 3.905 5.785 9.387", "Si 5.826 1.940 10.748", "Si 5.789 3.867 12.108", "Si 0.015 0.022 13.470", "Si 0.017 1.948 14.832", "Si 1.942 5.801 16.192", "Si 1.942 0.028 17.554", "Si 3.558 0.010 8.100", "Si 3.905 1.934 9.388", "Si 5.826 5.791 10.748", "Si 5.789 0.017 12.109", "Si 0.015 3.871 13.469", "Si 0.017 5.797 14.831", "Si 1.942 1.952 16.194", "Si 1.942 3.879 17.555", "Si 7.407 3.860 8.105", "Si 0.057 5.785 9.390", "Si 1.977 1.941 10.749", "Si 1.940 3.867 12.109", "Si 3.865 0.022 13.470", "Si 3.867 1.948 14.832", "Si 5.791 5.801 16.193", "Si 5.791 0.028 17.555", "Si 7.407 0.011 8.106", "Si 0.057 1.935 9.389", "Si 1.977 5.791 10.749", "Si 1.940 0.017 12.109", "Si 3.865 3.871 13.470", "Si 3.867 5.797 14.831", "Si 5.791 1.952 16.194", "Si 5.791 3.879 17.555", "H 2.086 3.859 7.893", "H 4.129 3.859 6.730", "H 2.086 0.010 7.888", "H 4.132 0.010 6.731", "H 0.270 3.860 6.730", "H 5.933 3.861 7.908", "H 5.932 0.012 7.913", "H 0.266 0.010 6.729", "Si 3.866 3.884 18.918", "Si 3.866 5.809 20.283", "Si 5.792 1.962 21.637", "Si 5.794 3.886 23.000", "Si 0.017 0.050 24.372", "Si 0.017 1.974 25.746", "Si 1.945 5.819 27.074", "Si 1.952 0.035 28.441", "Si 3.866 3.939 29.846", "Si 3.866 0.032 18.917", "Si 3.866 1.958 20.277", "Si 5.793 5.814 21.644", "Si 5.794 0.043 23.004", "Si 0.017 3.888 24.366", "Si 0.017 5.817 25.720", "Si 1.953 1.978 27.102", "Si 1.952 3.915 28.459", "Si 3.866 0.026 29.821", "Si 0.017 3.883 18.916", "Si 0.017 5.809 20.279", "Si 1.940 1.962 21.637", "Si 1.939 3.886 23.000", "Si 3.866 0.047 24.362", "Si 3.866 1.972 25.726", "Si 5.787 5.819 27.074", "Si 5.781 0.035 28.441", "Si 0.017 3.912 29.802", "Si 0.017 0.032 18.915", "Si 0.017 1.958 20.275", "Si 1.939 5.814 21.644", "Si 1.939 0.043 23.004", "Si 3.866 3.889 24.357", "Si 3.866 5.816 25.712", "Si 5.780 1.978 27.102", "Si 5.781 3.915 28.459", "Si 0.017 0.040 29.778", "Si 3.866 5.848 31.271", "Si 5.796 1.966 32.472", "Si 5.840 3.853 33.852", "Si 0.017 0.394 35.404", "C 0.016 2.084 36.468", "Si 1.905 4.883 37.591", "Si 3.866 1.972 31.135", "Si 5.852 5.856 32.597", "Si 5.847 0.125 33.936", "Si 0.017 3.685 35.290", "Si 0.017 5.871 36.444", "Si 1.669 2.424 37.601", "Si 0.017 5.839 31.164", "Si 1.936 1.966 32.472", "Si 1.893 3.853 33.853", "Si 3.866 0.094 35.204", "Si 3.867 2.000 36.571", "Si 5.827 4.882 37.591", "Si 0.017 1.964 31.120", "Si 1.880 5.856 32.597", "Si 1.886 0.126 33.936", "Si 3.867 3.830 35.105", "Si 3.866 5.776 36.426", "Si 6.065 2.423 37.599", "Ti 0.017 6.096 39.084", "Ti 1.962 6.923 41.602", "Ti 1.900 2.276 40.573", "Si 0.017 0.541 40.493", "Si 1.960 4.817 40.222", "Si 1.929 0.233 38.927", "Si 0.017 3.569 39.374", "Ti 0.018 1.428 42.920", "Ti 1.942 5.251 44.533", "Ti 0.017 4.480 41.880", "Si 0.018 3.549 44.439", "Si 1.944 0.134 44.105", "Si 1.940 3.136 42.993", "Si 0.017 6.542 43.333", "Ti 3.867 6.074 39.052", "Ti 5.772 6.923 41.601", "Ti 5.834 2.276 40.574", "Si 3.867 0.590 40.414", "Si 5.774 4.817 40.222", "Si 5.804 0.233 38.927", "Si 3.867 3.485 39.351", "Ti 3.867 1.422 42.893", "Ti 5.792 5.251 44.533", "Ti 3.867 4.465 41.887", "Si 3.867 3.542 44.438", "Si 5.790 0.134 44.105", "Si 5.794 3.136 42.993", "Si 3.867 6.536 43.340", "Ti 1.941 2.196 45.552", "Ti 0.018 4.401 46.859", "Ti 0.018 7.442 45.840", "Si 1.943 6.104 46.968", "Si 0.018 1.811 47.286", "Ti 5.794 2.196 45.552", "Ti 3.867 4.401 46.858", "Ti 3.867 7.444 45.841", "Si 5.792 6.104 46.968", "Si 3.868 1.812 47.286", "Ti 1.943 5.144 49.510", "Ti 1.943 0.532 48.502", "Si 0.018 6.519 48.432", "Si 1.943 3.109 48.039", "Ti 0.018 7.388 50.852", "Ti 1.943 3.520 52.437", "Ti 0.018 2.760 49.759", "Si 0.018 1.816 52.369", "Si 1.943 6.098 52.034", "Si 1.943 1.393 50.920", "Si 0.018 4.810 51.255", "Ti 5.792 5.144 49.510", "Ti 5.793 0.532 48.502", "Si 3.868 6.519 48.432", "Si 5.793 3.109 48.039", "Ti 3.868 7.388 50.852", "Ti 5.793 3.520 52.437", "Ti 3.868 2.759 49.759", "Si 3.868 1.816 52.369", "Si 5.793 6.098 52.034", "Si 5.793 1.393 50.920", "Si 3.868 4.810 51.255"]}, "notes_on_the_results": {"warnings": ["At the interface r²SCAN puts C 0.54 eV lower as an interstitial, so the main values aren't those of its lowest site.", "Inside TiSi, r²SCAN puts C 1.00 eV lower as an interstitial, so the main value from there isn't counted from its lowest site.", "In r²SCAN the segregation energy from TiSi changes by −0.15 eV at the lower density, so the main value isn't a lone dopant's."]}, "run_times": ["r²SCAN relaxation in our DFT code, 26 runs (160 to 320 atoms): 206 to 574 s each on 16 vCPUs (AMD EPYC).", "search of the dopant's sites with the learned potential PET-MAD (160 atoms): 790 s on 16 vCPUs (AMD EPYC).", "r²SCAN single point in our DFT code, 35 runs (2 to 320 atoms): 3 to 671 s each on 16 vCPUs (AMD EPYC).", "HSE06 single point in our DFT code, 12 runs (160 to 161 atoms): 298 to 529 s each on 32 vCPUs (AMD EPYC).", "HSE06 single point in our DFT code (2 atoms): 7 s on 16 vCPUs (AMD EPYC).", "r²SCAN band edges of a bulk crystal in our DFT code, 2 runs (2 atoms): 5 s each on 16 vCPUs (AMD EPYC).", "HSE06 band edges of a bulk crystal in our DFT code (2 atoms): 7 s on 16 vCPUs (AMD EPYC)."]}